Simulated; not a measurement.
{"formula": "CaHAsO4·H2O", "space_group": "Pbcn", "property": "effective masses", "method": {"name": "r²SCAN+rVV10 without spin–orbit coupling or phonons, as the bare bands' conductivity masses, averaged over each edge's carriers at 300 K", "program": "The DFT code and BoltzTraP2 26.3.1", "known_error": "We have no test on bands as narrow as its holes', whose masses depend strongly on the functional, and whose real carriers often hop as small polarons, while in our tests the electrons' masses of 12 semiconductors were 8% off HSE06's."}, "notes": ["The layers lie in the ab plane.", "A carrier's mass is the harmonic mean over directions.", "The distance to the next band is the least at one k-point, among the states within 0.1 eV of the edge.", "The remaining notes are on the crystal's structure and ground state.", "The gap in r²SCAN+rVV10 is typically 20 to 30% too narrow, by our tests."], "values": {"electron_mass_mₑ": 0.52, "electron_masses_by_direction_mₑ": {"along b": 0.51, "along c": 0.52, "along a": 0.52}, "electron_mass_within_layers_mₑ": 0.52, "electron_density_of_states_mass_mₑ": 0.51, "effective_density_of_conduction_states_at_300_K_per_cm3": 9.2e+18, "conduction_bottom_at": "Γ", "distance_to_the_next_conduction_band_eV": 0.49, "hole_mass_mₑ": 16, "hole_masses_by_direction_mₑ": {"along b": 8.5, "along a": 24, "along c": 44}, "hole_mass_within_layers_mₑ": 13, "hole_density_of_states_mass_mₑ": 15, "effective_density_of_valence_states_at_300_K_per_cm3": 1.5e+21, "valence_top_at": "Γ", "distance_to_the_next_valence_band_eV": 0.0}, "structure": {"cell": {"a": 6.877, "b": 7.885, "c": 15.766}, "sites": [["Ca", "8d", 0.1238, 0.1844, 0.0459], ["H", "8d", 0.0841, 0.1254, 0.6498], ["H", "8d", 0.172, 0.0126, 0.2137], ["H", "8d", 0.1857, 0.236, 0.3118], ["As", "8d", 0.1258, 0.4393, 0.8875], ["O", "8d", 0.0438, 0.303, 0.577], ["O", "8d", 0.0448, 0.3677, 0.364], ["O", "8d", 0.1074, 0.0051, 0.6595], ["O", "8d", 0.2037, 0.0626, 0.465], ["O", "8d", 0.2181, 0.3533, 0.7943]], "relaxed_in": "r²SCAN+rVV10", "starting_structure": "a measured one from the Crystallography Open Database"}, "ground_state": {"method": "r²SCAN+rVV10", "program": "dft", "energy_above_hull_meV_per_atom": 5, "magnetic_order": "none"}, "run_times": {"this_property": ["r²SCAN+rVV10 single point with band energies, 7 runs (80 atoms, 12 k-points): from 9 s (bands at 1 k-point) to 1.8 min (bands at 320 k-points) on 16 vCPUs, summing to 7.7 min.", "BoltzTraP2, band interpolation and Boltzmann transport (80 atoms, 24 bands, 333 irreducible k-points): 8 s on 4 vCPUs (Intel Xeon).", "Together these used 2.1 vCPU-hours."]}}